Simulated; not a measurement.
{"formula": "NaSbS2", "space_group": "C2/c", "property": "point defect", "of": {"defect": "Na on Sb's site"}, "method": {"name": "HSE06 supercell at one k-point, with the atoms held where r²SCAN left them after a search in PBEsol, and corrected for its size", "program": "VASP 6.6.1, with our DFT code for the band gap and the permittivities, and pydefect 0.10.1 for the correction", "known_error": "This sort of defect wasn't checked systematically, but donors' levels deeper than 0.1 eV were 0.3 eV from measured ones on average, and anion vacancies' 0.5 eV."}, "notes": ["Charges from 0 to −2 were calculated, in a supercell of 48 atoms whose images lie 10.8 Å apart. There, at one mean-value k-point, away from Γ, VASP relaxed nine defect structures with PBEsol, and then, with r²SCAN, the best at each charge that the defect held. A relaxation stops, often at its first step in the second functional, once it is predicted to gain under 4 meV more in the first or 8 meV in the second, and that gain is counted. One that runs out of steps may have up to 50 meV left. The size correction (after Kumagai and Oba) uses a static permittivity of 9 to 54 by axis.", "This Na has no valence electron left to give once the defect's charge is −2, so at 0 the further holes are on the host's atoms. Only the nearest neighbours are listed, so longer bonds may be left out.", "The remaining notes are on the crystal's structure and ground state.", "The gap in r²SCAN is typically 20 to 30% too narrow, by our tests."], "structure": {"cell": {"a": 8.285, "b": 8.328, "c": 6.863, "beta": 124.58}, "sites": [["Na", "4e", 0, 0.1343, 0.25], ["Sb", "4e", 0, 0.6015, 0.25], ["S", "8f", 0.2213, 0.4114, 0.2407]], "relaxed_in": "r²SCAN", "starting_structure": "a measured one from the Crystallography Open Database"}, "values": {"host_band_gap_eV": 1.57, "stable_charges": [0, -2], "further_charges_may_be_stable": true, "transition_levels": [{"charges": "0/-2", "above_valence_band_eV": 0.25, "below_conduction_band_eV": 1.32}]}, "ground_state": {"method": "r²SCAN", "program": "our DFT code", "energy_above_hull_meV_per_atom": 0, "magnetic_order": "none"}, "notes_on_the_results": {"notes": ["VASP then ran HSE06 on two of the defect's structures and on the perfect cell, with the atoms held. Those are the states that were stable in r²SCAN or might become so, and the hybrid hasn't tested any other charge. The valence-band top is the perfect cell's highest level, moved by r²SCAN's step from its k-point to the true top, and the gap of 1.6 eV is HSE06's by our DFT code. These values leave out spin–orbit coupling, which narrows the ground state's gap by 0.05 eV.", "As the Fermi level rises through the gap, the defect's charge goes from 0 to −2. (0/−2) lies 0.25 eV above the valence-band top and 1.32 eV below the conduction-band bottom. It takes more than one electron at once (negative U), and there the charge −1 lies 0.18 eV higher by a hydrogen-like estimate. No positive state was found to be stable in the gap.", "Counting from the valence-band top, the study from r²SCAN's energies, in the same gap, has (0/−2) at 0.13 eV.", "At a charge of −2, it has 5 S at 2.73 to 3.26 Å, where Sb had 5 S at 2.45 to 3.44 Å. At a charge of 0, it has 6 S at 2.74 to 2.96 Å, where Sb had 4 S at 2.45 to 2.78 Å, and lies 0.7 Å off the site, and 2 S atoms have moved 0.8 to 0.9 Å off their sites, and two S have formed a bond of 2.09 Å.", "No run was made at a positive charge, since the search stops where PBEsol shows no level of the defect's own for more holes, so such a state isn't ruled out.", "The remaining notes are on the crystal's structure and ground state.", "The crystal's relaxation began in space group P-1 with 8 atoms in the primitive cell, and ended within 0.03 Å of the higher symmetry of space group C2/c."]}, "run_times": {"this_property": ["Our DFT code, r²SCAN single point, 2 runs (8 atoms): 5 s (4×4×4 k-mesh) and 21 s (240 k-points) on 4 vCPUs (Intel Xeon 6975P-C).", "Our DFT code, r²SCAN single point with band energies, 2 runs (8 atoms): 7 s (100 k-points, bands at 4 k-points) and 15 s (4×4×4 k-mesh, bands at 198 k-points) on 4 vCPUs (Intel Xeon 6975P-C).", "Our DFT code, HSE06 single point with band energies (8 atoms, 100 k-points, bands at 2 k-points): 1.7 min on 16 vCPUs (AMD EPYC).", "Our DFT code, r²SCAN DFPT Γ-point phonons, permittivity and Born charges with their ground state (8 atoms, 150 k-points, 448-point k-mesh for the density and further k-points of its own for the field's response): 2.0 min on 16 vCPUs (AMD EPYC).", "pydefect, finite-size charge corrections, 8 runs: 2 to 4 s each on 4 vCPUs (AMD EPYC), summing to 22 s.", "Its runs, timed or not, include those on the perfect crystal, and the semilocal search for the defect's structures."]}}